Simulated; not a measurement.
{"subject": "Diffusion of one Al adatom at an A step (with a square microfacet) of Zr(0001)", "series": ["Adatoms at an A step (with a square microfacet) of Zr(0001), in which the adatom changes", "Al adatoms at an A step (with a square microfacet) of metals' close-packed faces, in which the substrate's metal changes"], "substrate": "The cell has Zr₁₀₈ and one adatom, in 9.55 × 22.64 Å at 90°, and is 26.0 Å high. It was cut from the hcp crystal (a = 3.185 Å in PBEsol, and r²SCAN+rVV10's c/a of 1.589), with close-packed rows along x, and its lowest 54 atoms are held. The slab is the vicinal (1 0 -1 8) face, whose straight steps have no kinks and lie only four or five rows apart. The clean slab was relaxed in each semilocal method, also from one random shake, which found nothing lower by over 0.02 eV. No other reconstruction was tried, whatever the real face does.", "method": {"PBEsol": "Plane-wave PAW in the DFT code, with a cutoff of 420 eV (the middle of a smooth one), 3 × 2 k-points shifted off Γ, Gaussian smearing of 0.15 eV extrapolated to zero, and a dipole correction. Sites and saddles were run without spin, unless a test of each found a lower magnetic state. Each site and saddle is converged to 0.03 eV/Å on DFT's own forces, and each saddle's DFT curvature along its path is negative or nearly zero, unless a doubt says otherwise. Forces had an SCF tolerance of 1e-6 eV an atom, which is looser than the default. Each energy had the default, and the program's search for lower electronic states. In a magnetic slab that search keeps the order of the slab's moments.", "r²SCAN+rVV10": "Converged in the same way at its own lattice constant (+1.5%), with a cutoff of 450 eV. Its points began at PBEsol's, and it had no search of its own for other sites or paths.", "RPBE": "Converged in the same way at its own lattice constant (+2.4%), with a cutoff of 420 eV. Its points began at PBEsol's, and it had no search of its own for other sites or paths.", "search": "The learned potential PET-MAD-S v1.6.0 and then PET-OMAD-S v1.0.0, corrected to this case's 54 PBEsol points, proposed the structures. From 21 unlike places it found 5 sites and traced 7 paths between sites, and 4 exchanges with one surface atom, of which DFT followed the lowest if it came within about 0.6 eV of the hops. Every energy here is DFT's, but which sites a saddle joins, and the stability of each point in other directions, rest on that corrected potential.", "left_out": "The energies have no zero-point or thermal part, and no spin–orbit coupling. The cell is neutral, and the surface has no defects but those named."}, "known_errors": ["Against 5 measured barriers along steps, r²SCAN+rVV10's median error is 35% (0.27 eV), and against 10 measured Ehrlich–Schwoebel barriers it is 0.15 eV (120% of their mean size), with 0.68 eV the worst. PBEsol's are 39% and 136%, and RPBE's 30% and 98%. Always guessing the median measured value would err by 18% and 0.05 eV (44%), so both miss our marks. It was noticed afterwards that one measured descent probably counts from a trap at the step's brink. Counted so, r²SCAN+rVV10's median error falls to 0.10 eV (85%), which still misses. Real steps have kinks, at which descent can be easier. On flat faces, mostly of metals, r²SCAN+rVV10's barriers have a median error of 26% against 87 measurements, which misses our mark of 20%.", "Against 26 measured adsorption energies of metal atoms, nearly all on metals, r²SCAN+rVV10's median error is 26% (0.53 eV; always guessing the measured median gives 15%), and it binds too strongly in 21. That misses our mark of 10%.", "A harder search from other starts, begun on another potential, was made for 7 random cases of this sort (1 slower one had not ended, and may do worse). It changed none of 27 barriers by over 0.03 eV, and 1 more had a value in only one of the searches. Rearranged structures are only met by chance, and it met one over 0.1 eV below the usual search's lowest in none of those cases.", "In 4 random cases at steps, one more layer with a finer k-mesh and more vacuum changed barriers by a mean of 0.02 eV (4% of their mean size) and at most 0.05 eV, and adsorption energies by a mean of 0.01 eV (1% or less of their mean size) and at most 0.01 eV. It changed one case's Ehrlich–Schwoebel barriers by more, from +0.09 to -0.06 eV by a hop, and from -0.07 to -0.16 by exchange. Wider terraces weren't tried. "], "meanings": "An adsorption energy is from the clean slab and the free atom, and is negative where the atom binds. The terrace's hop runs along the step, between the first and second rows behind the edge's own. A barrier for descending counts from the lowest site at the brink, or from the terrace's if the brink has none. An Ehrlich–Schwoebel barrier is the descent's saddle less that of the terrace's hop. In an exchange the adatom takes the place of an atom of the edge, and pushes it out to the step's foot. Exchange on the terrace and along the foot isn't covered, though on some (100) faces it is the terrace's easier move.", "doubts": ["Some of these results are doubtful; see the notes after them."], "energies_eV": {"barrier for hopping on the terrace": {"PBEsol": 0.07, "r²SCAN+rVV10": 0.162, "RPBE": 0.121}, "barrier for hopping along the step's foot": {"PBEsol": 0.431, "r²SCAN+rVV10": 0.475, "RPBE": 0.466}, "barrier for descending by a hop": {"PBEsol": 1.158, "r²SCAN+rVV10": 1.229, "RPBE": 1.09}, "Ehrlich–Schwoebel barrier, by a hop": {"PBEsol": 1.042, "r²SCAN+rVV10": 0.932, "RPBE": 0.918}, "barrier for descending by exchange": {"PBEsol": 0.106, "r²SCAN+rVV10": 0.234, "RPBE": 0.169}, "Ehrlich–Schwoebel barrier, by exchange": {"PBEsol": -0.01, "r²SCAN+rVV10": -0.063, "RPBE": -0.002}, "energy at the step's foot, from the terrace": {"PBEsol": -0.791, "r²SCAN+rVV10": -0.844, "RPBE": -0.711}, "adsorption energy at the step's foot": {"PBEsol": -4.457, "r²SCAN+rVV10": -4.454, "RPBE": -3.82}}, "agreement_between_methods": ["The barrier for hopping along the step's foot spans 0.044 eV among these 3 methods, or 10% of their mean size.", "The adsorption energy at the step's foot spans 0.637 eV among these 3 methods, or 15% of their mean size.", "Of descent by a hop and descent by exchange, descent by exchange is lower in PBEsol, r²SCAN+rVV10 and RPBE.", "They agree on the sign of each energy that more than one of them gives."], "rates_per_second": {"about": "At 25, 100, 250 and 400 °C, for crossing one copy of that saddle from the site that its barrier counts from, by transition-state theory with no tunnelling or recrossing. Every method takes PBEsol's prefactors, which treat the adatom alone, on a held slab, as a quantum harmonic oscillator. The prefactors haven't been checked against measurements, and an error of 0.1 eV in a barrier changes a rate 49-fold at 25 °C and 5.6-fold at 400 °C.", "hopping on the terrace": {"prefactor": "3.8e12, 3.8e12, 3.8e12, 3.8e12 (from vibrations of 3.8, 3.9 and 7.2 THz at the site, and 3.7 and 7.6 THz across the saddle)", "note": "The barrier is under 3 kT from 25 °C in PBEsol, and from 250 °C in RPBE, and from 400 °C in r²SCAN+rVV10. The motion is then no longer by separate hops, and the rate is only a scale.", "PBEsol": "2.5e11, 4.3e11, 8.0e11, 1.1e12", "r²SCAN+rVV10": "7.0e9, 2.5e10, 1.0e11, 2.3e11", "RPBE": "3.5e10, 8.9e10, 2.6e11, 4.7e11", "fastest_over_slowest": "36, 17, 7.7, 4.9"}, "hopping along the step's foot": {"prefactor": "4.8e12, 4.8e12, 4.7e12, 4.7e12 (from vibrations of 4.8, 5.0 and 7.0 THz at the site, and 5.1 and 7.0 THz across the saddle)", "PBEsol": "2.5e5, 7.2e6, 3.3e8, 2.8e9", "r²SCAN+rVV10": "4.5e4, 1.8e6, 1.3e8, 1.3e9", "RPBE": "6.4e4, 2.4e6, 1.5e8, 1.5e9", "fastest_over_slowest": "5.5, 3.9, 2.7, 2.1"}, "descending by a hop": {"prefactor": "5.8e12, 5.7e12, 5.6e12, 5.6e12 (from vibrations of 3.0, 4.3 and 7.7 THz at the site, and 2.9 and 6.2 THz across the saddle)", "PBEsol": "1.5e-7, 1.3e-3, 3.9e1, 1.2e4", "r²SCAN+rVV10": "9.7e-9, 1.4e-4, 8.1e0, 3.5e3", "RPBE": "2.2e-6, 1.1e-2, 1.8e2, 3.8e4", "fastest_over_slowest": "2.2e2, 75, 22, 11"}, "descending by exchange": {"prefactor": "3.8e12, 3.8e12, 3.8e12, 3.8e12 (assumed to be that for hopping on the terrace, so these rates may be tenfold off or more)", "note": "The barrier is under 3 kT from 250 °C in PBEsol, and from 400 °C in RPBE. The motion is then no longer by separate hops, and the rate is only a scale.", "PBEsol": "6.2e10, 1.4e11, 3.6e11, 6.1e11", "r²SCAN+rVV10": "4.2e8, 2.6e9, 2.1e10, 6.7e10", "RPBE": "5.3e9, 2.0e10, 9.0e10, 2.1e11", "fastest_over_slowest": "1.5e2, 54, 17, 9.1"}}, "sites_and_saddles_in_PBEsol": {"terrace site": {"nearest_neighbours_A": "1 Zr at 2.77, 1 Zr at 2.82, 1 Zr at 2.83", "distance_beyond_the_edge's_row_A": -3.7, "height_over_the_edge's_row_A": 2.13, "most_displaced_atom_of_the_slab": "Zr, by 0.14 Å", "adatom's_Hirshfeld_moment_muB": 0.0, "change_in_the_work_function_eV": 0.01, "atoms_around_the_adatom_A": "Al 0.00 0.00 0.00; Zr -0.02 -1.22 -2.48; Zr 1.57 1.52 -1.79; Zr -1.60 1.51 -1.78; Zr 3.15 -1.26 -2.29; Zr -3.20 -1.27 -2.29; Zr -0.02 4.01 -1.20"}, "saddle on the terrace": {"energy_over_the_terrace_site_eV": 0.07, "nearest_neighbours_A": "1 Zr at 2.67, 1 Zr at 2.85, 1 Zr at 3.15", "distance_beyond_the_edge's_row_A": -4.42, "height_over_the_edge's_row_A": 2.11, "most_displaced_atom_of_the_slab": "Zr, by 0.32 Å", "adatom's_Hirshfeld_moment_muB": 0.0, "change_in_the_work_function_eV": 0.01, "adatom's_rough_share_of_the_motion_along_the_path": 0.93, "atoms_around_the_adatom_A": "Al 0.00 0.00 0.00; Zr 0.79 -0.47 -2.50; Zr -0.89 2.22 -1.56; Zr -2.32 -0.54 -2.06; Zr 2.18 2.11 -1.45; Zr -0.82 -3.20 -2.62"}, "site at the brink": {"energy_over_the_terrace_site_eV": -0.046, "nearest_neighbours_A": "1 Zr at 2.69, 2 Zr at 2.85", "distance_beyond_the_edge's_row_A": -1.33, "height_over_the_edge's_row_A": 2.11, "most_displaced_atom_of_the_slab": "Zr, by 0.34 Å", "adatom's_Hirshfeld_moment_muB": 0.0, "change_in_the_work_function_eV": 0.08, "atoms_around_the_adatom_A": "Al 0.00 0.00 0.00; Zr 0.01 -0.73 -2.59; Zr -1.52 1.74 -1.68; Zr 1.53 1.74 -1.68; Zr -3.09 -0.83 -2.10; Zr 3.10 -0.82 -2.10"}, "saddle of the descent by a hop": {"energy_over_the_terrace_site_eV": 1.112, "nearest_neighbours_A": "1 Zr at 2.81, 1 Zr at 2.82", "distance_beyond_the_edge's_row_A": 1.29, "height_over_the_edge's_row_A": 1.76, "most_displaced_atom_of_the_slab": "Zr, by 0.16 Å", "adatom's_Hirshfeld_moment_muB": 0.0, "change_in_the_work_function_eV": 0.12, "adatom's_rough_share_of_the_motion_along_the_path": 0.93, "atoms_around_the_adatom_A": "Al 0.00 0.00 0.00; Zr 1.56 -0.93 -2.14; Zr -1.59 -0.93 -2.13; Zr -0.02 -3.48 -2.38; Zr 1.56 1.65 -3.83; Zr -1.59 1.65 -3.83"}, "saddle of the descent by exchange": {"energy_over_the_terrace_site_eV": 0.06, "nearest_neighbours_A": "1 Zr at 2.74, 1 Zr at 2.75, 1 Zr at 3.04, 1 Zr at 3.05", "distance_beyond_the_edge's_row_A": -1.29, "height_over_the_edge's_row_A": 1.9, "most_displaced_atom_of_the_slab": "Zr, by 0.40 Å", "adatom's_Hirshfeld_moment_muB": 0.0, "change_in_the_work_function_eV": 0.08, "adatom's_rough_share_of_the_motion_along_the_path": 0.23, "atoms_around_the_adatom_A": "Al 0.00 0.00 0.00; Zr -1.01 2.01 -1.56; Zr 0.91 -0.95 -2.41; Zr -2.19 -0.73 -1.97; Zr 2.14 1.61 -1.45; Zr 0.62 1.58 -4.07"}, "site at the step's foot": {"energy_over_the_terrace_site_eV": -0.791, "nearest_neighbours_A": "2 Zr at 2.81, 1 Zr at 2.99, 1 Zr at 3.00, 1 Zr at 3.03", "distance_beyond_the_edge's_row_A": 2.7, "height_over_the_edge's_row_A": -0.15, "most_displaced_atom_of_the_slab": "Zr, by 0.16 Å", "adatom's_Hirshfeld_moment_muB": 0.0, "change_in_the_work_function_eV": 0.05, "atoms_around_the_adatom_A": "Al 0.00 0.00 0.00; Zr -1.61 -0.16 -2.30; Zr 1.61 -0.16 -2.30; Zr -1.57 -2.51 -0.44; Zr 1.57 -2.51 -0.44; Zr 0.00 2.50 -1.72; Zr 0.00 -2.86 -2.99"}, "saddle along the step's foot": {"energy_over_the_terrace_site_eV": -0.36, "nearest_neighbours_A": "1 Zr at 2.71, 2 Zr at 2.98, 1 Zr at 3.05", "distance_beyond_the_edge's_row_A": 3.3, "height_over_the_edge's_row_A": -0.34, "most_displaced_atom_of_the_slab": "Zr, by 0.32 Å", "adatom's_Hirshfeld_moment_muB": 0.0, "change_in_the_work_function_eV": 0.06, "adatom's_rough_share_of_the_motion_along_the_path": 0.75, "atoms_around_the_adatom_A": "Al 0.00 0.00 0.00; Zr 0.00 -0.94 -2.55; Zr 1.54 1.94 -1.66; Zr -1.54 1.95 -1.66; Zr 0.00 -3.01 -0.48; Zr -3.10 -0.80 -2.12; Zr 3.10 -0.80 -2.12"}}, "clean_surface": {"work_function_eV": {"PBEsol": 3.89, "r²SCAN+rVV10": 3.81, "RPBE": 3.64}, "largest_Hirshfeld_moment_of_an_atom_muB": {"PBEsol": 0.0, "r²SCAN+rVV10": 1.02, "RPBE": 0.37}}, "free_atom": {"moment_muB": {"PBEsol": 1.0, "r²SCAN+rVV10": 1.0, "RPBE": 1.0}}, "notes_on_the_results": {"doubts": ["For the terrace site, the program warned in RPBE that it couldn't confirm the electronic state as the lowest.", "The clean slab is magnetic in r²SCAN+rVV10 (up to 1.02 μB on an atom) and RPBE (up to 0.37 μB on an atom), but not in PBEsol. That magnetism may be an error of the functional, which its values then carry."]}, "run_times": ["r²SCAN+rVV10 relaxation of a bulk metal in the DFT code (2 atoms): 15 s on 8 vCPUs (AMD EPYC).", "r²SCAN+rVV10 relaxation of a clean slab (108 atoms): 445 s on one H100.", "PBEsol relaxation of a bulk metal in the DFT code (2 atoms): 10 s on 8 vCPUs (AMD EPYC).", "PBEsol relaxation of a clean slab, 2 runs (108 atoms): 20 to 35 s each on one H100.", "search for sites and paths on the learned potential PET-MAD-S v1.6.0 (109 atoms): 595 s on 8 vCPUs (Intel Xeon).", "PBEsol single points that steer the search in the DFT code, 8 runs (109 atoms): 16 to 33 s each on one H100.", "search for sites and paths on the learned potential PET-OMAD-S v1.0.0, corrected to the DFT points so far, 4 runs (109 atoms): 468 to 719 s each on 8 vCPUs (AMD EPYC, Intel Xeon).", "PBEsol points that settle a minimum, and its search for lower states, in the DFT code, 3 runs (109 atoms): 46 to 65 s each on one H100.", "PBEsol points that settle a saddle, and its search for lower states, in the DFT code, 5 runs (109 atoms): 45 to 65 s each on one H100.", "PBEsol single point of a clean slab, with the search for lower states, in the DFT code (108 atoms): 33 s on one H100.", "PBEsol states of a free atom in the DFT code (1 atoms): 65 s on 8 vCPUs (AMD EPYC).", "PBEsol single points for the adatom's vibrations in the DFT code, 6 runs (109 atoms): 24 to 38 s each on one H100.", "r²SCAN+rVV10 single point of a clean slab, with the search for lower states, in the DFT code (108 atoms): 83 s on one H100.", "r²SCAN+rVV10 states of a free atom in the DFT code (1 atoms): 222 s on 8 vCPUs (AMD EPYC).", "r²SCAN+rVV10 points that settle a minimum, and its search for lower states, in the DFT code, 3 runs (109 atoms): 97 to 122 s each on one H100.", "r²SCAN+rVV10 points that settle a saddle, and its search for lower states, in the DFT code, 4 runs (109 atoms): 110 to 183 s each on one H100.", "RPBE relaxation of a bulk metal in the DFT code (2 atoms): 9 s on 8 vCPUs (AMD EPYC).", "RPBE relaxation of a clean slab, 2 runs (108 atoms): 68 to 99 s each on one H100.", "RPBE single point of a clean slab, with the search for lower states, in the DFT code (108 atoms): 57 s on one H100.", "RPBE states of a free atom in the DFT code (1 atoms): 41 s on 8 vCPUs (AMD EPYC).", "RPBE points that settle a minimum, and its search for lower states, in the DFT code, 3 runs (109 atoms): 78 to 123 s each on one H100.", "RPBE points that settle a saddle, and its search for lower states, in the DFT code, 4 runs (109 atoms): 76 to 131 s each on one H100."]}